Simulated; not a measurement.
{"material": "amorphous La₀.₈Nb₀.₂O₁.₇ on monolayer WS₂", "family": "amorphous insulators on monolayer channels", "design": {"channel": "WS2", "host": "La", "guest": "Nb", "share": 0.2, "nitrogen": 0}, "what": "one periodic stack of amorphous La₀.₈Nb₀.₂O₁.₇ and monolayer WS₂, with two interfaces", "formula": "La32Nb8W12H8O72S24", "method": "A stack is periodic, with one perfect trigonal prismatic sheet of 12 formula units between the two faces of a film of the insulator. The film was melted and quenched alone by the learned potential PET-MAD, with every mass set to 25 u, and four hydrogens on each face, which extra anions balance (two H₂O in an oxide). Restraints kept it within 21 Å, the anions apart, and each hydrogen on an anion near its face. That potential, with D3's dispersion, laid the sheet on the film and set the stack's height. Then r²SCAN+rVV10 relaxed its atoms for up to about eight steps at Γ, and r²SCAN at one other k-point lined up the sheet and the film's middle by the potentials at their atoms. The insulator's edges are medians over 6 cells of the glass alone, which PET-MAD quenched and r²SCAN relaxed. They are from PBE0 with 1/ε∞ of exact exchange, in one snapshot of PET-MAD's zero-point and 300 K vibrations. The sheet is cut from the 2H crystal, as r²SCAN+rVV10 relaxes that. Its edges are the free sheet's in HSE06, each moved as spin–orbit coupling moves r²SCAN's. The code is our DFT code, but for the crystal, the spin–orbit shifts and the glass's ε∞, which are VASP's.", "check_against_measurements": {"summary": "This method failed its check, against 20 barriers for holes by photoemission on MoS₂ and WS₂ of one or more layers. A change of insulator was 1.31 eV off (root mean square), where 0.5 was allowed and predicting no change gives 1.28. The values were 1.0 eV off, and the worst, one each of TiO₂ and ZnO, 2.5 eV. Three changes of channel on silica were 0.95 eV off, against 0.57. Six conduction edges by internal photoemission were from 0.4 eV too low to 1.4 eV too high. These figures are from before hydrogen was tethered to the anions in the melt. The channel's gap, which the barrier for electrons subtracts, is unchecked, as are the density, the permittivity and the bonds.", "properties": {}}, "caveats": ["The barriers rest on the dipoles of the film's faces, which the potential and the assumed amount of hydrogen set, and the standard errors leave that out. The potential feels no long-range field, and nothing keeps a film unpolarised. So a stack's barriers are for the film's middle, between faces whose own can differ by 2 eV. An insulator that is grown on a sheet may meet it quite differently, and its screening of the sheet's gap isn't included.", "A stack has a gap if r²SCAN gives it over 0.3 eV at its one k-point. The others are averaged in, and the mean is unsound if they are the majority.", "By our own rule, a cell is partly crystallised if its cations' strongest Bragg peak is over half a perfect crystal's. Glassy ones have 0.15 to 0.4 of it, and some lie between.", "The hybrid's gaps of these glasses can miss those of real films by about 2 eV either way. Silica's is 9.9 eV against a measured 8.9 (Afanas'ev and Stesmans, 2000).", "The quick quench leaves defects in some films, such as molecules of water, or silicon with under four anions."], "this_stack": {"electron_barrier_ev": 3.212, "hole_barrier_ev": 0.128, "r2scan_gap_at_one_k_point_ev": 1.254}, "mean_of_all_stacks": {"electron_barrier_ev": 3.035, "hole_barrier_ev": 0.305, "percent_with_a_gap": 100.0}, "partly_crystallised": false, "strongest_bragg_peak_of_the_cations": 0.407, "closest_pair_across_without_hydrogen": {"atoms": "S–O", "angstrom": 2.76}, "hydrogens_on_no_anion": 0, "oxygens_with_two_or_more_hydrogens": 0, "quench_ps": 14.7, "structure_from_learned_potential": {"lattice_angstrom": [[10.97, 0.0, 0.0], [-5.485, 9.5, 0.0], [0.0, 0.0, 25.423]], "sites_fractional": [["W", 0.1813, 0.6522, 0.0567], ["S", 0.8483, 0.3176, 0.9957], ["S", 0.849, 0.3201, 0.118], ["W", 0.3486, 0.986, 0.0564], ["S", 0.014, 0.6514, 0.9948], ["S", 0.0133, 0.6524, 0.1172], ["W", 0.1829, 0.1533, 0.0547], ["S", 0.8468, 0.8176, 0.9952], ["S", 0.849, 0.8182, 0.1183], ["W", 0.3488, 0.4861, 0.0562], ["S", 0.0133, 0.1509, 0.9942], ["S", 0.0166, 0.1507, 0.1159], ["W", 0.514, 0.8186, 0.058], ["S", 0.1814, 0.4859, 0.9945], ["S", 0.1812, 0.4852, 0.1174], ["W", 0.5148, 0.3192, 0.0564], ["S", 0.1821, 0.985, 0.994], ["S", 0.1822, 0.988, 0.1163], ["W", 0.6812, 0.6522, 0.0573], ["S", 0.3499, 0.3208, 0.9941], ["S", 0.3474, 0.3187, 0.1173], ["W", 0.8483, 0.9837, 0.0567], ["S", 0.516, 0.6546, 0.9956], ["S", 0.5138, 0.6517, 0.1189], ["W", 0.6818, 0.1525, 0.0572], ["S", 0.3472, 0.8176, 0.9964], ["S", 0.3468, 0.8202, 0.1188], ["W", 0.8469, 0.4846, 0.0564], ["S", 0.5162, 0.1528, 0.995], ["S", 0.5147, 0.1527, 0.1181], ["W", 0.0144, 0.8197, 0.0559], ["S", 0.6811, 0.4867, 0.9953], ["S", 0.681, 0.4848, 0.1184], ["W", 0.015, 0.3186, 0.0561], ["S", 0.6821, 0.9849, 0.9968], ["S", 0.6829, 0.9866, 0.1187], ["O", 0.2878, 0.8299, 0.4651], ["Nb", 0.5631, 0.498, 0.8118], ["O", 0.1765, 0.8667, 0.6199], ["O", 0.0133, 0.3734, 0.8092], ["La", 0.5786, 0.0388, 0.7049], ["La", 0.9275, 0.0074, 0.5458], ["O", 0.5077, 0.0608, 0.5101], ["La", 0.5949, 0.6708, 0.6944], ["Nb", 0.2972, 0.2896, 0.4751], ["O", 0.3391, 0.405, 0.2616], ["O", 0.1397, 0.8466, 0.3363], ["O", 0.0374, 0.4165, 0.3058], ["O", 0.126, 0.8538, 0.2301], ["O", 0.6827, 0.7221, 0.7784], ["La", 0.8479, 0.1453, 0.2887], ["Nb", 0.2711, 0.8103, 0.7831], ["O", 0.7375, 0.6228, 0.4883], ["O", 0.8557, 0.0263, 0.4631], ["O", 0.5965, 0.9364, 0.2552], ["O", 0.7204, 0.2573, 0.2956], ["O", 0.0458, 0.2648, 0.5493], ["La", 0.2726, 0.3278, 0.6039], ["O", 0.4124, 0.2413, 0.6555], ["O", 0.0116, 0.286, 0.2195], ["La", 0.0413, 0.5313, 0.8711], ["Nb", 0.8761, 0.171, 0.7889], ["La", 0.9294, 0.7924, 0.7948], ["O", 0.4948, 0.7069, 0.4614], ["La", 0.6233, 0.313, 0.4878], ["O", 0.5094, 0.5094, 0.6233], ["La", 0.0683, 0.5372, 0.231], ["O", 0.1549, 0.0932, 0.4717], ["O", 0.6913, 0.4376, 0.5756], ["O", 0.6932, 0.1937, 0.43], ["O", 0.0263, 0.1381, 0.7692], ["O", 0.1834, 0.3581, 0.4401], ["La", 0.2173, 0.019, 0.6915], ["O", 0.4394, 0.4705, 0.7534], ["O", 0.0227, 0.607, 0.5379], ["La", 0.2135, 0.402, 0.3445], ["O", 0.6804, 0.4823, 0.3488], ["O", 0.6527, 0.9222, 0.5357], ["La", 0.8933, 0.0133, 0.6816], ["O", 0.3608, 0.6834, 0.5664], ["O", 0.7688, 0.0884, 0.6246], ["O", 0.3566, 0.4507, 0.5216], ["O", 0.7815, 0.8152, 0.6143], ["O", 0.6719, 0.6225, 0.2455], ["La", 0.9401, 0.3476, 0.6173], ["O", 0.0277, 0.7747, 0.4307], ["O", 0.5292, 0.5934, 0.8633], ["O", 0.7433, 0.9942, 0.7532], ["O", 0.7658, 0.2411, 0.5434], ["O", 0.0424, 0.6519, 0.8007], ["O", 0.093, 0.0977, 0.6306], ["La", 0.2559, 0.593, 0.49], ["Nb", 0.6037, 0.3855, 0.64], ["La", 0.2653, 0.9704, 0.5366], ["O", 0.392, 0.8868, 0.3671], ["O", 0.8521, 0.8772, 0.8657], ["O", 0.4461, 0.603, 0.3449], ["O", 0.1886, 0.9265, 0.7848], ["La", 0.5734, 0.6748, 0.5495], ["O", 0.8059, 0.8227, 0.3555], ["La", 0.995, 0.0111, 0.394], ["La", 0.8944, 0.7624, 0.2787], ["O", 0.0004, 0.5594, 0.6614], ["La", 0.9322, 0.71, 0.6214], ["O", 0.506, 0.9444, 0.8965], ["O", 0.927, 0.9877, 0.2379], ["La", 0.9205, 0.262, 0.4614], ["O", 0.2674, 0.7424, 0.861], ["O", 0.7251, 0.5391, 0.6845], ["La", 0.8597, 0.4283, 0.3555], ["O", 0.3722, 0.2225, 0.5332], ["La", 0.8614, 0.4534, 0.738], ["O", 0.8915, 0.5526, 0.2713], ["La", 0.6069, 0.3853, 0.2659], ["La", 0.3571, 0.9324, 0.2746], ["La", 0.5948, 0.1723, 0.8535], ["O", 0.9398, 0.2743, 0.7092], ["Nb", 0.2049, 0.7865, 0.3937], ["La", 0.6239, 0.8413, 0.8401], ["La", 0.56, 0.9471, 0.4409], ["O", 0.4976, 0.315, 0.8364], ["O", 0.3978, 0.1553, 0.2534], ["O", 0.7965, 0.3922, 0.8882], ["Nb", 0.9271, 0.6574, 0.4877], ["O", 0.9287, 0.1955, 0.3748], ["O", 0.6962, 0.2884, 0.666], ["O", 0.7903, 0.1037, 0.8536], ["O", 0.5178, 0.815, 0.6737], ["O", 0.1462, 0.5977, 0.3948], ["O", 0.7222, 0.2252, 0.7756], ["O", 0.3266, 0.8942, 0.7108], ["O", 0.7529, 0.5371, 0.8009], ["O", 0.1228, 0.1559, 0.3217], ["O", 0.9907, 0.8322, 0.5342], ["O", 0.4764, 0.0125, 0.6134], ["O", 0.2904, 0.6981, 0.2515], ["La", 0.1918, 0.4058, 0.7436], ["Nb", 0.6291, 0.0583, 0.5702], ["La", 0.6188, 0.6214, 0.3973], ["O", 0.4679, 0.9363, 0.7969], ["O", 0.8646, 0.4758, 0.4536], ["La", 0.4833, 0.6565, 0.2579], ["O", 0.9692, 0.8512, 0.7043], ["O", 0.2557, 0.6448, 0.7489], ["O", 0.2, 0.4525, 0.6556], ["O", 0.4471, 0.3448, 0.431], ["La", 0.2784, 0.7126, 0.6471], ["La", 0.2008, 0.1744, 0.2388], ["H", 0.8851, 0.9622, 0.2034], ["H", 0.6126, 0.9556, 0.2179], ["H", 0.9861, 0.244, 0.1851], ["H", 0.1273, 0.8643, 0.1925], ["H", 0.7525, 0.4428, 0.9021], ["H", 0.351, 0.815, 0.8808], ["H", 0.5237, 0.9437, 0.9334], ["H", 0.9055, 0.9586, 0.8875]]}, "structure_after_r2scan": {"lattice_angstrom": [[10.97, 0.0, 0.0], [-5.485, 9.5, 0.0], [0.0, 0.0, 25.423]], "sites_fractional": [["W", 0.2238, 0.6725, 0.0568], ["S", 0.8918, 0.3403, 0.9936], ["S", 0.8903, 0.3412, 0.1166], ["W", 0.3913, 0.0061, 0.0555], ["S", 0.0577, 0.6731, 0.994], ["S", 0.0558, 0.6731, 0.1172], ["W", 0.2264, 0.1742, 0.0541], ["S", 0.8902, 0.8388, 0.9938], ["S", 0.8913, 0.8396, 0.1176], ["W", 0.3914, 0.507, 0.0556], ["S", 0.0575, 0.173, 0.9931], ["S", 0.0606, 0.1729, 0.1158], ["W", 0.556, 0.839, 0.0564], ["S", 0.2242, 0.5072, 0.9939], ["S", 0.2241, 0.5051, 0.1178], ["W", 0.5581, 0.3412, 0.0552], ["S", 0.2252, 0.006, 0.9929], ["S", 0.2258, 0.0086, 0.1164], ["W", 0.7236, 0.6732, 0.0562], ["S", 0.3927, 0.3424, 0.9929], ["S", 0.3913, 0.3399, 0.1171], ["W", 0.8919, 0.0056, 0.0555], ["S", 0.5577, 0.6743, 0.994], ["S", 0.5567, 0.6729, 0.1182], ["W", 0.7246, 0.1739, 0.0553], ["S", 0.3878, 0.8364, 0.9952], ["S", 0.39, 0.8403, 0.1185], ["W", 0.8889, 0.5064, 0.055], ["S", 0.5577, 0.174, 0.9937], ["S", 0.5582, 0.1741, 0.1172], ["W", 0.0576, 0.8407, 0.0553], ["S", 0.7237, 0.5085, 0.9934], ["S", 0.7234, 0.5062, 0.1177], ["W", 0.0577, 0.3398, 0.0554], ["S", 0.7249, 0.0053, 0.995], ["S", 0.7248, 0.0071, 0.1174], ["O", 0.2774, 0.8163, 0.464], ["Nb", 0.5589, 0.509, 0.8153], ["O", 0.1646, 0.8639, 0.6187], ["O", 0.0105, 0.3769, 0.8101], ["La", 0.5681, 0.0421, 0.7064], ["La", 0.9152, 0.004, 0.5504], ["O", 0.4956, 0.0529, 0.5113], ["La", 0.5827, 0.6651, 0.6937], ["Nb", 0.2917, 0.2789, 0.475], ["O", 0.2745, 0.3953, 0.2547], ["O", 0.107, 0.7967, 0.3325], ["O", 0.0054, 0.3975, 0.3061], ["O", 0.1043, 0.8823, 0.2312], ["O", 0.6737, 0.7208, 0.7784], ["La", 0.8172, 0.113, 0.2936], ["Nb", 0.2632, 0.8175, 0.7847], ["O", 0.7194, 0.6024, 0.4856], ["O", 0.8545, 0.0235, 0.4666], ["O", 0.5672, 0.917, 0.2575], ["O", 0.6956, 0.2368, 0.2976], ["O", 0.0417, 0.2706, 0.5503], ["La", 0.2645, 0.3281, 0.6035], ["O", 0.405, 0.2378, 0.6574], ["O", 0.9643, 0.238, 0.2174], ["La", 0.0443, 0.5383, 0.8702], ["Nb", 0.8717, 0.1754, 0.7889], ["La", 0.923, 0.801, 0.7973], ["O", 0.4879, 0.7013, 0.4594], ["La", 0.6158, 0.3094, 0.4914], ["O", 0.5036, 0.5038, 0.6228], ["La", 0.0451, 0.4969, 0.2286], ["O", 0.1517, 0.0801, 0.4728], ["O", 0.6949, 0.4411, 0.5787], ["O", 0.6811, 0.1908, 0.4287], ["O", 0.0167, 0.1353, 0.7706], ["O", 0.1712, 0.3398, 0.441], ["La", 0.2055, 0.0173, 0.6904], ["O", 0.4322, 0.4688, 0.7574], ["O", 0.0182, 0.6049, 0.5374], ["La", 0.1839, 0.3804, 0.3461], ["O", 0.6979, 0.4994, 0.3395], ["O", 0.6432, 0.9155, 0.5361], ["La", 0.8768, 0.0048, 0.6841], ["O", 0.3554, 0.6744, 0.5677], ["O", 0.7613, 0.0837, 0.6246], ["O", 0.3534, 0.4441, 0.5198], ["O", 0.7671, 0.8082, 0.6166], ["O", 0.6385, 0.6019, 0.2405], ["La", 0.9285, 0.344, 0.6181], ["O", 0.0209, 0.7662, 0.4314], ["O", 0.5193, 0.6051, 0.8654], ["O", 0.7317, 0.9965, 0.7559], ["O", 0.7547, 0.2331, 0.5441], ["O", 0.0414, 0.663, 0.8035], ["O", 0.08, 0.0981, 0.6325], ["La", 0.2455, 0.5816, 0.4916], ["Nb", 0.5959, 0.3824, 0.6415], ["La", 0.251, 0.9613, 0.5344], ["O", 0.3718, 0.8743, 0.3649], ["O", 0.8382, 0.8824, 0.8689], ["O", 0.4216, 0.573, 0.3429], ["O", 0.1798, 0.9337, 0.7857], ["La", 0.5698, 0.6677, 0.5469], ["O", 0.7867, 0.8145, 0.3565], ["La", 0.9793, 0.9957, 0.398], ["La", 0.8646, 0.7317, 0.2794], ["O", 0.9939, 0.5579, 0.6632], ["La", 0.9202, 0.7039, 0.6225], ["O", 0.5206, 0.9617, 0.9021], ["O", 0.878, 0.9521, 0.2402], ["La", 0.9115, 0.2552, 0.4644], ["O", 0.2665, 0.7566, 0.8653], ["O", 0.7129, 0.5324, 0.6882], ["La", 0.8303, 0.3975, 0.3612], ["O", 0.3657, 0.2166, 0.5348], ["La", 0.856, 0.4578, 0.7393], ["O", 0.8615, 0.5292, 0.2446], ["La", 0.6049, 0.3702, 0.259], ["La", 0.3275, 0.9166, 0.2736], ["La", 0.5947, 0.1828, 0.8543], ["O", 0.9291, 0.2737, 0.7116], ["Nb", 0.1862, 0.7624, 0.3927], ["La", 0.6119, 0.8477, 0.8364], ["La", 0.5394, 0.9382, 0.4415], ["O", 0.4983, 0.3292, 0.8436], ["O", 0.3811, 0.1494, 0.2471], ["O", 0.7987, 0.4041, 0.8921], ["Nb", 0.9159, 0.6494, 0.4884], ["O", 0.9138, 0.1842, 0.3762], ["O", 0.6886, 0.2847, 0.6671], ["O", 0.789, 0.1106, 0.8549], ["O", 0.5104, 0.816, 0.6791], ["O", 0.1367, 0.5757, 0.3966], ["O", 0.7162, 0.2318, 0.7776], ["O", 0.3157, 0.8922, 0.7125], ["O", 0.7522, 0.545, 0.8084], ["O", 0.1033, 0.135, 0.3225], ["O", 0.9645, 0.8182, 0.5339], ["O", 0.4658, 0.002, 0.6151], ["O", 0.2637, 0.6936, 0.2393], ["La", 0.1861, 0.4081, 0.7442], ["Nb", 0.6171, 0.0493, 0.5709], ["La", 0.6021, 0.6087, 0.3964], ["O", 0.46, 0.9488, 0.7999], ["O", 0.8561, 0.4662, 0.4552], ["La", 0.4504, 0.6351, 0.2574], ["O", 0.9574, 0.8465, 0.7059], ["O", 0.2494, 0.6473, 0.7555], ["O", 0.1977, 0.4547, 0.6575], ["O", 0.443, 0.335, 0.4308], ["La", 0.2724, 0.7137, 0.6472], ["La", 0.1698, 0.1532, 0.2393], ["H", 0.8232, 0.9206, 0.2082], ["H", 0.5906, 0.938, 0.2206], ["H", 0.9209, 0.1748, 0.1882], ["H", 0.0957, 0.8588, 0.1944], ["H", 0.7647, 0.4608, 0.8745], ["H", 0.349, 0.8255, 0.8852], ["H", 0.5887, 0.9836, 0.9297], ["H", 0.8857, 0.9798, 0.8799]]}, "definitions": "The barrier for holes is the channel's valence edge less the insulator's, and that for electrons is the insulator's conduction edge less the channel's. By our own rule, the glass's valence edge passes over one filled level for every 20 anions, which in oxides usually puts it 0.2 to 0.7 eV under the highest, and with nitrogen can put it further. Its conduction edge passes over up to as many empty levels that are spread over fewer than ten atoms.", "run_times": ["r²SCAN and HSE06 on the channel in our DFT code, 2 runs (3 to 12 atoms): 22 to 28 s each on 16 vCPUs (AMD EPYC, Intel Xeon).", "melt, quench and vibrations of the glass with PET-MAD, 6 runs (92 atoms): 1,123 to 1,785 s each on 4 vCPUs (AMD EPYC, Intel Xeon).", "r²SCAN relaxation of the glass in our DFT code, 6 runs (92 atoms): 192 to 1,268 s each on 16 vCPUs (AMD EPYC, Intel Xeon).", "levels of the glass in our DFT code, once with HSE06 and twice with dielectric-dependent PBE0, 6 runs (92 atoms): 231 to 415 s each on 16 vCPUs (AMD EPYC, Intel Xeon).", "melt and quench of the film with PET-MAD, 16 runs (120 atoms): 794 to 2,094 s each on 4 vCPUs (AMD EPYC, Intel Xeon).", "relaxation of the sheet on the film with PET-MAD and D3, 16 runs (156 atoms): 284 to 570 s each on 4 vCPUs (AMD EPYC, Intel Xeon).", "r²SCAN+rVV10 relaxation of the stack in our DFT code, 16 runs (156 atoms): 83 to 172 s each on 16 vCPUs (AMD EPYC, Intel Xeon)."]}